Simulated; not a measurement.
{"formula": "Ag2RhF5", "space_group": "Cmcm", "property": "electric field gradients and quadrupole couplings", "method": {"name": "r²SCAN", "program": "dft", "known_error": "In our tests on 74 crystals, 83 quadrupole couplings of various elements lay typically 10% from the measured ones, and within 25% four times in five, though small ones can be far off."}, "notes": ["The gradients are for atoms at rest. Vzz is the tensor's principal value of largest size. A site's number counts its element's sites in the structure's order.", "The remaining notes are on the crystal's structure and ground state.", "r²SCAN puts Cu's and Ag's filled d levels too high, so such a compound's gap is typically 1 to 2 eV too narrow, and can close."], "values": {"sites": {"Ag": {"Vzz_1e21_V_per_m2": 6.67, "asymmetry": 0.48, "Vzz_axis": "at 81° to its shortest bond (to F)"}, "Rh": {"Vzz_1e21_V_per_m2": 9.91, "asymmetry": 0.06}, "F1": {"Vzz_1e21_V_per_m2": 20.1, "asymmetry": 0.28}, "F2": {"Vzz_1e21_V_per_m2": 15.1, "asymmetry": 0.48}, "F3": {"Vzz_1e21_V_per_m2": 12.1, "asymmetry": 0.34}}}, "structure": {"cell": {"a": 3.992, "b": 12.579, "c": 10.176}, "sites": [["Ag", "8f", 0, 0.1298, 0.1046], ["Rh", "4c", 0, 0.838, 0.25], ["F", "4c", 0, 0.3182, 0.25], ["F", "8f", 0, 0.0522, 0.6137], ["F", "8f", 0, 0.2732, 0.6113]], "relaxed_in": "r²SCAN", "starting_structure": "a calculated one from the Alexandria database"}, "ground_state": {"method": "r²SCAN", "program": "dft", "energy_above_hull_meV_per_atom": 61, "magnetic_order": "none"}, "notes_on_the_results": {"notes": ["By Löwdin's projections, Ag's d orbitals hold 9.93 electrons, and dxy + dx²−y² − (dxz + dyz)/2 − dz² is +0.02, with z along the axis of Vzz. These counts move charge from anions to cations, so they compare only between sites with like neighbours, and to about 0.03 electron. A positive imbalance makes Vzz more positive, but uneven p orbitals, which aren't counted, often outweigh it."]}, "run_times": {"this_property": ["r²SCAN single point with electric field gradients (16 atoms, 180 k-points): 19 s on 4 vCPUs (AMD EPYC).", "r²SCAN single point (16 atoms, 180 k-points): 35 s on 4 vCPUs (AMD EPYC).", "Together these used 3.6 vCPU-minutes."]}}